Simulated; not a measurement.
{"formula": "Ca2ScInO5", "space_group": "Cmc2_1", "property": "relaxed structure and formation energy", "method": {"name": "r²SCAN", "program": "dft", "known_error": "On oxides and halides in our tests, it missed measured formation enthalpies by 0.07 eV per atom and volumes by 1% on average. Its competing phases and elements may have used any of our builds. Put on one zero, their energies agreed within 0.13 meV per atom in nine of ten, but about one magnetic run in fifty ended in another state."}, "notes": ["A learned potential took the relaxation's first steps, and DFT finished it. No distortion of lower symmetry was looked for, except any that an order of spins or orbitals brings, so the crystal may be unstable against one.", "The hull is built from a list of measured and predicted phases of these elements, in the same method. Most of those were relaxed by a learned potential and then loosely by DFT, which in a few left the potential's cell as it was.", "In our tests the cohesive energies of 22 transition metals missed by 0.4 eV per atom on average, and a compound carries its elements' errors in proportion.", "A label such as Ca1 counts that element's sites, in the structure's order.", "Our list of phases has no other structure of this formula, so none was compared.", "The gap in r²SCAN is typically 20 to 30% too narrow, by our tests."], "values": {"formation_energy_eV_per_atom": -2.926, "energy_above_hull_meV_per_atom": 105, "cohesive_energy_eV_per_atom": 5.68, "band_gap_eV": 3.4, "gap_is_direct": false, "least_direct_gap_eV": 3.67, "density_g_per_cm3": 4.38, "volume_Å3_per_atom": 13.47, "magnetic_order": "none", "dimensions_of_bonding": 3, "is_polar": true, "nearest_neighbours_Å": {"Sc–O": 1.99, "In–O": 2.08, "Ca–O": 2.33}, "neighbours": {"Ca1": "6 O at 2.33 to 2.46 Å", "Ca2": "6 O at 2.37 to 2.67 Å", "Sc": "5 O (1 at 1.99, 3 at 2.02 and 1 at 2.26 Å) [ScO₅ trigonal bipyramid]", "In": "6 O at 2.08 to 2.28 Å [InO₆ octahedron, angles 81 to 102°]", "O1": "2 Sc at 2.02 Å, 1 In at 2.20 Å and 2 Ca at 2.46 and 2.67 Å", "O2": "2 In at 2.28 Å and 3 Ca (1 at 2.33 and 2 at 2.37 Å)", "O3": "2 In at 2.19 Å, 1 Sc at 2.26 Å and 1 Ca at 2.39 Å", "O4": "1 Sc at 2.02 Å, 1 In at 2.08 Å (Sc–O–In 155°) and 2 Ca at 2.37 Å", "O5": "1 Sc at 1.99 Å and 4 Ca (2 at 2.44 and 2 at 2.47 Å)"}, "shortest_distances_of_other_pairs_Å": {"Ca–In": 3.0, "Sc–In": 3.17, "Ca–Ca": 3.27, "Sc–Sc": 3.36, "In–In": 3.36, "Ca–Sc": 3.36}, "lowest_mixture_of_other_formulas": [{"formula": "CaIn2O4", "space_group": "Pnma", "share_of_atoms": 0.389, "formation_energy_eV_per_atom": -2.264, "structure_is_by_analogy": true}, {"formula": "CaSc2O4", "space_group": "Pnma", "share_of_atoms": 0.389, "formation_energy_eV_per_atom": -3.692, "structure_is_from": "the Materials Project"}, {"formula": "CaO", "space_group": "Fm-3m", "share_of_atoms": 0.222, "formation_energy_eV_per_atom": -3.219, "structure_is_from": "the Materials Project"}], "energy_above_that_mixture_meV_per_atom": 105}, "structure": {"cell": {"a": 3.357, "b": 13.071, "c": 11.051}, "sites": [["Ca", "4a", 0, 0.0868, 0], ["Ca", "4a", 0, 0.1494, 0.4036], ["Sc", "4a", 0, 0.4632, 0.2192], ["In", "4a", 0, 0.2352, 0.6558], ["O", "4a", 0, 0.0686, 0.6255], ["O", "4a", 0, 0.2647, 0.0158], ["O", "4a", 0, 0.2973, 0.2769], ["O", "4a", 0, 0.3941, 0.6491], ["O", "4a", 0, 0.4888, 0.8898]], "relaxed_in": "r²SCAN", "before_relaxation": {"source": "a calculated one from the Alexandria database", "space_group": "Cmc2_1", "cell": {"a": 3.399, "b": 13.124, "c": 11.338}, "sites": [["Ca", "4a", 0, 0.0827, 0], ["Ca", "4a", 0, 0.1529, 0.4044], ["Sc", "4a", 0, 0.4625, 0.2187], ["In", "4a", 0, 0.2384, 0.6537], ["O", "4a", 0, 0.0707, 0.6273], ["O", "4a", 0, 0.2616, 0.0128], ["O", "4a", 0, 0.293, 0.2727], ["O", "4a", 0, 0.3981, 0.6417], ["O", "4a", 0, 0.4868, 0.8854]]}}, "notes_on_the_results": {"notes": ["Through its 6 O, Ca1 shares a face with 1 Ca, edges with 2 Ca, 2 Sc and 2 In, and corners with 4 Ca (Ca–O–Ca 116 to 145°), 2 Sc and 1 In. Through its 6 O, Ca2 shares faces with 1 Ca and 1 In, edges with 2 Ca, and corners with 4 Ca (Ca–O–Ca 116 to 145°), 5 Sc and 4 In. Through its 5 O, Sc shares edges with 2 Ca and 2 In, and corners with 7 Ca, 2 Sc (Sc–O–Sc 113°) and 1 In. Through its 6 O, In shares a face with 1 Ca, edges with 2 Ca, 2 Sc and 2 In, and corners with 5 Ca and 1 Sc.", "The formation energy is relative to fcc Ca, hcp Sc (ferromagnetic in r²SCAN, unlike the real metal; the moments lower that metal by about 40 meV per Sc atom), tetragonal In and O₂ molecules.", "No moments survive from a start with parallel spins.", "The band gap is indirect, from a point near k = (0.27, 0, 0) to Γ. The least direct gap lies at Γ. Here k is in the reciprocal axes of the conventional cell."]}, "run_times": {"relaxation_and_ground_state": ["The learned potential PET-MAD, first guess at the structure, which DFT may not use (18 atoms): 10 s on 4 vCPUs (Intel Xeon).", "r²SCAN single point, 2 runs (18 atoms): 31 s (81 k-points, spin-polarised) and 37 s (180 k-points) on 4 vCPUs (AMD EPYC).", "r²SCAN relaxation (18 atoms, 81 k-points, 6 steps): 14 s on 16 vCPUs (AMD EPYC).", "r²SCAN single point with band energies (18 atoms, 48 k-points, bands at 70 k-points): 13 s on 16 vCPUs (AMD EPYC).", "r²SCAN single point with band energies (18 atoms, 48 k-points, bands at 11 k-points): 18 s on 4 vCPUs (AMD EPYC).", "Together these used 14 vCPU-minutes."]}}